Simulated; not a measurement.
{"formula": "Cs3ZnH5", "space_group": "I4/mcm", "property": "point defect", "of": {"defect": "Zn vacancy"}, "method": {"name": "r²SCAN supercell at one k-point, searched from several starting structures in PBEsol, corrected for its size, and set against HSE06's band edges", "program": "VASP 6.6.1, with our DFT code for the band edges and the permittivity, and pydefect 0.10.1 for the correction"}, "notes": ["Charges from +4 to −2 were calculated, in a supercell of 72 atoms whose images lie 11.7 Å apart. There, at one mean-value k-point, away from Γ, VASP relaxed 39 defect structures with PBEsol, and then, with r²SCAN, the best at each charge that the defect held. A relaxation stops, often at its first step in the second functional, once it is predicted to gain under 4 meV more in the first or 8 meV in the second, and that gain is counted. One that runs out of steps may have up to 50 meV left. The size correction (after Kumagai and Oba) uses a static permittivity of 8.0 to 8.6 by axis.", "The remaining notes are on the crystal's structure and ground state.", "The gap in r²SCAN is typically 20 to 30% too narrow, by our tests."], "caution": "Some of these results are doubtful; see the notes after them.", "structure": {"cell": {"a": 8.246, "c": 12.206}, "sites": [["Cs", "4a", 0, 0, 0.25], ["Cs", "8h", 0.1781, 0.6781, 0], ["Zn", "4b", 0, 0.5, 0.25], ["H", "4c", 0, 0, 0], ["H", "16l", 0.1149, 0.6149, 0.3297]], "relaxed_in": "r²SCAN", "starting_structure": "a calculated one from the Materials Project"}, "values": {"host_band_gap_eV": 3.71, "stable_charges": [2, 0, -2], "further_charges_may_be_stable": true, "transition_levels": [{"charges": "+2/0", "above_valence_band_eV": 1.63, "below_conduction_band_eV": 2.08}, {"charges": "0/-2", "above_valence_band_eV": 2.82, "below_conduction_band_eV": 0.88}], "formation_energy_with_fermi_level_at_valence_band_top_eV": {"+2": -1.5, "+1": 0.21, "0": 1.76, "-1": 5.16, "-2": 7.4}, "formation_energy_with_fermi_level_in_mid_gap_eV": 1.76, "growth_for_these_energies": {"chemical_potentials_from_elements_at_0_K_eV": {"Zn": -0.31}, "in_equilibrium_with": ["elemental Cs", "solid Cs₂ZnH₄ from the Materials Project"]}, "capture_of_a_carrier": {"charge_before": 2, "captures": "electron", "zero_phonon_line_eV": 2.0, "relaxation_energy_eV": 0.93, "mean_phonon_energy_meV": null, "huang_rhys_factor": null, "classical_barrier_to_nonradiative_capture_eV": null, "emission_peak_if_radiative_eV": 1.07, "emission_width_at_300_K_eV": 0.58}}, "ground_state": {"method": "r²SCAN", "program": "our DFT code", "energy_above_hull_meV_per_atom": 0, "magnetic_order": "none"}, "notes_on_the_results": {"notes": ["Aligned by the mean electrostatic potential, HSE06's valence-band top lies 0.46 eV below r²SCAN's, and its conduction-band bottom 0.15 eV above r²SCAN's, whose gap is 3.10 eV with the supercell's settings. Unless it is said below, a deep level stays put while those edges move, so its depth changes by that edge's shift.", "The level (+2/0) takes more than one electron at once, but there the charge +1 lies 0.08 eV higher, so near that a negative U isn't shown. The level (0/−2) takes more than one electron at once (negative U), and there the charge −1 lies 0.58 eV higher.", "At a charge of −2, its 4 nearest H (at first 1.66 Å away) move about 0.55 Å outwards. At a charge of 0, one H atom nearby moves 2.4 Å, into the empty site, and then has 1 H at 0.78 Å. At a charge of +2, one H atom nearby moves 3.0 Å, into the empty site, and then has 1 H at 0.80 Å, while 2 other H atoms move 2.0 to 2.4 Å, and 4 atoms have between them formed 2 H–H bonds of 0.78 Å.", "By these energies the crystal can't form from H₂ at 1000 K and 1 bar (−0.71 eV for H), so the growth that needs the least of that gas is taken, whether or not it is the best.", "At a charge of +2 the defect can capture an electron from the conduction-band bottom, which frees 2.00 eV. The atoms then rearrange, by 9.7 amu^½ Å in mass-weighted distance, and give 0.93 eV to phonons, so the emission peaks at 1.07 eV. Of that relaxation, 0.36 eV is the correction for the cell's size, mostly for the ions' polarisation beyond it. The motion and its forces are only those within the cell. An atom moves by 1.5 Å or more, so that distance is too long if a like site lies nearer. By the forces that set off that motion, the phonons' mean energy is 46 meV, and so the Huang–Rhys factor is 20. That makes the band 0.49 eV wide at half its height in the cold, and 0.58 eV at 300 K. The two states' parabolas cross 0.31 eV up, which is the classical barrier to capture without light. Any error in HSE06's gap passes into these energies. This capture is at the level (+2/+1), 1.71 eV above the valence-band top and 2.00 eV below the conduction-band bottom. That isn't among the levels above, since the state at a charge of +1 misses being stable by 0.08 eV where it comes nearest. In that state, with one unpaired electron and 61% of the atoms' spin on two H and three Cs, one H atom nearby moves 2.7 Å, into the empty site, and then has 1 H at 0.79 Å, while one other H atom moves 2.2 Å, and 4 atoms have between them formed 2 H–H bonds of 0.79 Å. One pair of parabolas doesn't describe so long a move, so the phonons' energy, the Huang–Rhys factor and the barrier can't be trusted. In our tests in GaN, this method's emission peaks were 0.15 to 0.9 eV too low.", "At a charge of 0 or above, the vacancy's holes can bond the anions around it in many ways. So further starting structures brought those anions together, or moved one towards the empty site. The most promising new structures, if any, were also relaxed in r²SCAN, and count where it finds them clearly lower. A still lower one isn't ruled out. Not every starting structure settled in the search for a distortion that traps a hole at a charge of −2, so a lower state at a charge of −1 may have been missed.", "These further numbers aren't settled. At a charge of −1 the search for a trapped hole found one that is bound by 2.18 eV, but its atoms hadn't come to rest.", "These numbers aren't settled, and are only for information. With the Fermi level at the valence-band top, the formation energy came out at −0.48 eV at a charge of +3.", "With the Fermi level at the valence-band top, the formation energy is 1.56 eV at a charge of +4. By these runs that charge is never stable, and in a larger cell the defect may not keep it.", "With the Fermi level less than 0.75 eV above the valence-band top its energy is below zero, so it would form until it had pushed the Fermi level back.", "Only the nearest neighbours are listed, so longer bonds may be left out. HSE06 often makes so wide a gap too narrow, by a few tenths of an eV or, in the widest, by over 2 eV, so levels may lie further from one edge or both than is given, and one just inside the true gap may be missed. The edges' error also passes into the formation energies of charged states, and of those with a shallow or localised carrier."], "on_the_method": {"known_error": "This sort of defect wasn't checked systematically, but donors' levels deeper than 0.1 eV were 0.4 eV from measured ones on average, and anion vacancies' 0.6 eV; formation energies were 0.5 eV off for Schottky and Frenkel pairs, nearly all in halides, and a like calculation of neutral oxygen vacancies was 0.8 eV off."}}, "run_times": {"this_property": ["Our DFT code, r²SCAN single point (18 atoms, 3×3×3 k-mesh): 7 s on 4 vCPUs (AMD EPYC).", "Our DFT code, HSE06 single point (18 atoms, 16 k-points): 36 s on 16 vCPUs (AMD EPYC).", "Our DFT code, r²SCAN single point with band energies (18 atoms, 75 k-points, bands at 4 k-points): 10 s on 4 vCPUs (AMD EPYC).", "Our DFT code, r²SCAN DFPT Γ-point phonons, permittivity and Born charges with their ground state (18 atoms, 3×3×3 k-mesh, further k-points of its own for the field's response): 28 s on 16 vCPUs (AMD EPYC).", "pydefect, finite-size charge corrections, 53 runs: 2 to 8 s each on 4 vCPUs, summing to 2.7 min.", "Its runs, timed or not, include those on the perfect crystal, and any on an element, but not those behind its hull of competing phases."]}}